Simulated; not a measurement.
{"formula": "LaY3In2", "space_group": "Pmc2_1", "property": "Bader charges", "method": {"name": "r²SCAN, with Bader's analysis of the density", "program": "our DFT code", "known_error": "In our tests on over 100 crystals, our DFT code's and VASP's mean charges of an element differed by 0.01 e in the median, and by about 0.3 e at most, in perchlorates, where our DFT code's match a calculation with all the electrons."}, "notes": ["Sites are numbered by element in the order of the structure's list, and are given only where an element's atoms differ by 0.05 e or more.", "A Bader charge is not an oxidation state: in a salt it's usually smaller, and in an alloy it also counts how the atoms share the space.", "Our own script averages the atoms' charges, and gives any maximum of the density on a bond between two like atoms of a non-metal or metalloid to those atoms.", "Electrons between the atoms, as in an electride, count as an atom's unless the density has a maximum there.", "The remaining notes are on the crystal's structure and ground state.", "r²SCAN can give a metal moments that are too large, or that the real one lacks, and can choose the wrong order."], "caution": "The crystal's structure or ground state is in some doubt; see the notes after the results.", "structure": {"cell": {"a": 5.452, "b": 9.486, "c": 6.851}, "sites": [["La", "2a", 0, 0.01, 0], ["Y", "2a", 0, 0.3357, 0.2663], ["Y", "2b", 0.5, 0.1692, 0.7396], ["Y", "2b", 0.5, 0.4873, 0.0046], ["In", "2a", 0, 0.3397, 0.7563], ["In", "2b", 0.5, 0.1737, 0.2498]], "relaxed_in": "r²SCAN", "starting_structure": "a calculated one from the Alexandria database"}, "values": {"mean_charges_e": {"La": 0.74, "Y": 1.26, "In": -2.25}, "charges_of_unlike_sites_e": {"Y1": 1.32, "Y2": 1.28, "Y3": 1.16, "In1": -2.28, "In2": -2.22}, "mean_basin_volumes_Å3": {"La": 28.5, "Y": 20.7, "In": 43.3}}, "ground_state": {"method": "r²SCAN", "program": "our DFT code", "energy_above_hull_meV_per_atom": 14, "magnetic_order": "ferromagnetic"}, "notes_on_the_results": {"notes": ["The remaining notes are on the crystal's structure and ground state.", "The crystal's relaxation moved far from the starting structure."]}, "run_times": {"this_property": ["Our DFT code, r²SCAN single point with Bader charges (12 atoms, 280 k-points, spin-polarised): 95 s on 16 vCPUs (AMD EPYC)."]}}